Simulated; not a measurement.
{"formula": "Ba2Mn2TiSi2O9(PO4)", "space_group": "P-1", "property": "Bader charges", "method": {"name": "r²SCAN+U (U = 1.7 eV on Mn and 1.4 eV on Ti), with Bader's analysis of the density", "program": "our DFT code", "known_error": "In our tests on over 100 crystals, our DFT code's and VASP's mean charges of an element differed by 0.01 e in the median, and by about 0.3 e at most, in perchlorates, where our DFT code's match a calculation with all the electrons."}, "notes": ["Sites are numbered by element in the order of the structure's list, and are given only where an element's atoms differ by 0.05 e or more.", "A Bader charge is not an oxidation state: in a salt it's usually smaller, and in an alloy it also counts how the atoms share the space.", "Our own script averages the atoms' charges, and gives any maximum of the density on a bond between two like atoms of a non-metal or metalloid to those atoms.", "The remaining notes are on the crystal's structure and ground state.", "In our tests on oxides, the gap in r²SCAN with a U missed measured ones by 0.5 eV on average, and was about as often too wide as too narrow.", "r²SCAN+U can choose the wrong magnetic order, or give one to a crystal that really has none."], "caution": "The crystal's structure or ground state is in some doubt; see the notes after the results.", "values": {"mean_charges_e": {"Ba": 1.67, "Mn": 1.7, "Ti": 2.4, "Si": 3.32, "P": 3.86, "O": -1.51}, "charges_of_unlike_sites_e": {"Mn1": 1.82, "Mn2": 1.81, "Mn3": 1.58, "O1": -1.57, "O2": -1.54, "O3": -1.53, "O4": -1.2, "O5": -1.22, "O6": -1.58, "O7": -1.59, "O8": -1.7, "O9": -1.53, "O10": -1.54, "O11": -1.52, "O12": -1.53, "O13": -1.57}, "mean_basin_volumes_Å3": {"Ba": 23.4, "Mn": 10.0, "Ti": 7.6, "Si": 2.8, "P": 2.8, "O": 15.1}}, "structure": {"cell": {"a": 5.415, "b": 7.042, "c": 14.727, "alpha": 84.31, "beta": 88.05, "gamma": 89.78}, "sites": [["Ba", "2i", 0.2359, 0.3466, 0.6627], ["Ba", "2i", 0.2603, 0.1744, 0.3994], ["Mn", "1a", 0, 0, 0], ["Mn", "1c", 0, 0.5, 0], ["Mn", "2i", 0.4835, 0.2479, 0.9976], ["Ti", "2i", 0.2256, 0.798, 0.7975], ["Si", "2i", 0.2786, 0.4886, 0.1851], ["Si", "2i", 0.2809, 0.9309, 0.1889], ["P", "2i", 0.2509, 0.7198, 0.4782], ["O", "2i", 0.0241, 0.836, 0.4441], ["O", "2i", 0.0223, 0.392, 0.2232], ["O", "2i", 0.0266, 0.0118, 0.2299], ["O", "2i", 0.1313, 0.2592, 0.9571], ["O", "2i", 0.2232, 0.7796, 0.9172], ["O", "2i", 0.24, 0.6999, 0.5842], ["O", "2i", 0.2555, 0.5286, 0.4371], ["O", "2i", 0.281, 0.7021, 0.2177], ["O", "2i", 0.3011, 0.5027, 0.0722], ["O", "2i", 0.2999, 0.9693, 0.0759], ["O", "2i", 0.4752, 0.9914, 0.7671], ["O", "2i", 0.4803, 0.6141, 0.7719], ["O", "2i", 0.4844, 0.8349, 0.445]], "relaxed_in": "r²SCAN+U (U = 1.7 eV on Mn and 1.4 eV on Ti)", "starting_structure": "a calculated one from the Materials Project"}, "ground_state": {"method": "r²SCAN+U", "program": "our DFT code", "energy_above_hull_meV_per_atom": 30, "magnetic_order": "ferromagnetic", "kind_of_order_is_decided_in_this_method": false}, "notes_on_the_results": {"notes": ["The remaining notes are on the crystal's structure and ground state.", "The magnetic order is undecided, since the lowest states are too close to rank with confidence."]}, "run_times": {"this_property": ["Our DFT code, r²SCAN+U single point with Bader charges (42 atoms, 80 k-points, spin-polarised): 2.6 min on 16 vCPUs (AMD EPYC)."]}}